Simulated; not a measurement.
{"formula": "Ti2CS", "space_group": "P6_3/mmc", "property": "the elastic constants, and the bulk, shear and Young's moduli", "method": {"name": "small strains, starting from the crystal as relaxed in r²SCAN+D3", "program": "our DFT code", "run_in": "r²SCAN+D3", "as_run": ["Our DFT code strained the relaxed crystal, in r²SCAN+D3."], "in_general": "The cell is strained slightly along each independent direction, its atoms are relaxed, and the elastic constants are read from the stresses, in the ground state's own method and magnetic order. The moduli are Hill's means for a dense polycrystal at 0 K. They say how a perfect crystal gives at first, and nothing of when it yields or breaks. Our DFT code, VASP or ABINIT gives the forces and stresses, and our own scripts fit the constants to them. Outside our DFT code they also relax the atoms, and they correct VASP's stress for its cutoff."}, "notes": ["Our DFT code strained the relaxed crystal, in r²SCAN+D3."], "structure": {"cell": {"a": 3.185, "c": 11.165}, "sites": [["Ti", "4f", "1/3", "2/3", 0.5993], ["C", "2a", 0, 0, 0], ["S", "2c", "1/3", "2/3", 0.25]], "relaxed_in": "r²SCAN+D3", "starting_structure": "a measured one from the Crystallography Open Database"}, "values": {"bulk_modulus_in_GPa": 196, "shear_modulus_in_GPa": 147, "Young's_modulus_in_GPa": 353}, "notes_on_the_results": {"notes": ["Elastic constants in GPa (atoms relaxed under strains of about 2%, x along a and y in the plane of a and b): C₁₁ = 364, C₁₂ = 105, C₁₃ = 110, C₃₃ = 391, C₄₄ = 175.", "A polycrystal, by Hill's mean: bulk modulus 196 GPa, shear modulus 147 GPa, Young's modulus 353 GPa, Poisson's ratio 0.20."]}, "run_times": {"this_calculation": ["Our DFT code, r²SCAN+D3 relaxation in a fixed cell for the elastic constants, 4 runs (8 atoms, 2,646 k-points): from 10 s (3 steps) to 97 s (4 steps) on 16 vCPUs, summing to 2.8 min."]}}